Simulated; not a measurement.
{"formula": "Ba4Np3S10", "space_group": "I4/mmm", "property": "magnetic ordering temperature, exchange couplings and magnons", "method": {"name": "r²SCAN linear response, with a classical Monte Carlo", "program": "The DFT code and UppASD 6.0.2", "known_error": "Our tests had too few crystals with such spins to give its error."}, "notes": ["The spins are turned slightly, with all the electrons free to relax, and the energy is mapped on E = −Σ J e·e over pairs of unit vectors, so a positive J favours parallel spins.", "The response is on a k-mesh of 36 points, with 352 empty bands and a smearing of 0.05 eV.", "The Curie–Weiss temperature is much rougher than an ordering temperature, and can have the wrong sign where couplings compete.", "With the same couplings, quantum spins S would have mean-field and Curie–Weiss temperatures (S + 1)/S times as large as these classical ones.", "An element's sites are numbered as they come in the structure.", "The remaining notes are on the crystal's structure and ground state.", "A partly filled 5f shell has several states in r²SCAN, and a calculation can end in one that is up to 0.1 eV per atom above the lowest, with another gap and another ranking of the magnetic orders.", "The ground state's moments on neptunium are the spins alone, without the orbital moments that spin–orbit coupling brings. The real moments on neptunium, and their order, may be quite different, or they may vanish.", "r²SCAN puts the filled 5f levels of neptunium too high and the empty ones too low, so the real gap may be much wider than r²SCAN's.", "With spin–orbit coupling a gap in r²SCAN+rVV10 is usually too narrow, so it needn't be nearer the real one than the gap without.", "r²SCAN+rVV10 can choose the wrong magnetic order, or give one to a crystal that really has none."], "caution": "Some of these results are doubtful; see the notes after them.", "values": {"neel_temperature_K": null}, "structure": {"cell": {"a": 5.221, "c": 36.433}, "sites": [["Ba", "4e", 0, 0, 0.2994], ["Ba", "4e", 0, 0, 0.4306], ["Np", "2a", 0, 0, 0], ["Np", "4e", 0, 0, 0.1441], ["S", "4c", 0, 0.5, 0], ["S", "4e", 0, 0, 0.0716], ["S", "4e", 0, 0, 0.2159], ["S", "8g", 0, 0.5, 0.1408]], "relaxed_in": "r²SCAN+rVV10", "starting_structure": "a calculated one from the Alexandria database"}, "ground_state": {"method": "r²SCAN+rVV10", "program": "dft", "energy_above_hull_meV_per_atom": 68, "magnetic_order": "antiferromagnetic"}, "notes_on_the_results": {"notes": ["Because of the f moments of Np, none of the figures below is given as a value.", "In this calculation it is an insulator. Its spins are Np1 3.04 and Np2 3.02 μB, with what they induce around them. Spin–orbit coupling is left out, and the functional describes the f moments of Np badly, so what follows may be far from the truth.", "The chief couplings in meV, each with the first atom's number of such neighbours and how their spins lie: Np1–Np1 −2.43 (4 at 5.22 Å, opposed), −0.15 (4 at 7.38 Å, parallel); Np2–Np2 −1.80 (4 at 5.22 Å, opposed), −0.14 (4 at 7.38 Å, parallel), +0.02 (4 at 8.55 Å, half opposed); Np1–Np2 −3.06 (2 at 5.25 Å, opposed), −0.14 (8 at 7.40 Å, parallel). They are chosen by strength, number and nearness, and the strongest left out is Np2–Np2 −0.23 (1 at 10.50 Å, parallel).", "All of one atom's couplings add up to: Np1 +14.2, Np2 +8.92 meV. In such a sum each counts as positive where it favours this order. The model fades them out between 7 and 14 Å, and each sum is of the faded ones, though the chief couplings are given whole. In the model, parallel spins lie 12 meV per spin above this order, with the structure held.", "In the model this order is stable against every small turn, so no spiral, canting or other order lies lower.", "In a classical Monte Carlo (UppASD) it orders at 21 K, against 45 K in mean field. In one direction its order has next to no stiffness, since its layers or chains are hardly coupled or since couplings cancel, and a lone layer or chain of such spins never quite orders. So the Monte Carlo's figure is only an estimate: the temperature at which the order spreads across the finite sample that was simulated, or across one of its layers. Whether and where the real crystal orders would depend on its anisotropy and on quantum fluctuations, which are left out. The Curie–Weiss temperature is −54 K for these classical spins.", "Magnons, by UppASD's linear spin-wave theory without anisotropy: their band is 8.7 meV wide, and long waves travel at 2.9 km/s in the fastest direction. The long waves' speed in the slowest direction couldn't be settled.", "In our tests this response put near neighbours' couplings up to about 4 meV too far in favour of the order that it started from. With couplings as weak as these, that can decide whether the order is stable, and raise its temperature and its magnons' energies and speeds.", "The remaining notes are on the crystal's structure and ground state.", "The ground state's band edges weren't searched for again with spin–orbit coupling, so its gap with that may be too wide."]}, "run_times": {"this_property": ["r²SCAN single point (34 atoms, 20 k-points, spin-polarised, light settings): 22 s on 16 vCPUs (AMD EPYC).", "r²SCAN single point with exchange couplings (34 atoms, 36 k-points, spin-polarised): 7.9 min on 32 vCPUs (AMD EPYC).", "UppASD, classical Heisenberg Monte Carlo temperature scan with the model's ground state and spin waves (6 spins and 210 couplings per cell, supercells of some thousands of spins): 1.7 min on 16 vCPUs (AMD EPYC).", "Together these used 4.8 vCPU-hours."]}}